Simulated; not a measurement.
{"material": "amorphous Ga₀.₉Y₀.₁O₁.₂₉N₀.₁₄ on GaN", "family": "amorphous insulators on GaN and silicon carbide", "design": {"channel": "GaN", "host": "Ga", "guest": "Y", "share": 0.1, "nitrogen": 0.1}, "what": "one cell of amorphous Ga₀.₉Y₀.₁O₁.₂₉N₀.₁₄", "formula": "Ga44Y5N7O63", "method": "Quenched from the melt with the learned potential PET-MAD, which also gave the vibrations, and relaxed with its cell in r²SCAN (our DFT code). The gap with vibrations is from one snapshot, so its difference from the gap at rest is noisy. A gap is at Γ. It passes over one filled level for every 20 anions, and up to as many empty ones that are spread over fewer than ten atoms. The optical permittivity is from r²SCAN in VASP.", "check_against_measurements": {"summary": "Barriers for holes were compared with 18 photoemission values from three groups, mostly of simple oxides on GaN. A change of insulator within one group's values was 0.63 eV off, against 1.03 eV for predicting no change, but among the metal oxides alone it was hardly better than predicting no change. Barriers for electrons failed the same check (1.6 eV off, no better than no change), and oxynitrides, the interface's own dipole and the other properties are unchecked.", "properties": {"barrier for holes": {"bar": "missed, with an error in a change of 0.63 eV, where 0.5 was allowed and predicting no change gives 1.03", "least_change_taken_as_resolved": "0.65 eV"}}, "failed": {"barrier for electrons": "an error in a change of 1.63 eV, against a bar of 0.50 and 1.60 for predicting no change"}}, "known_limit": "Against 12 measured cases on GaN and SiC, ten of this method's conduction edges were within about 0.8 eV, as often high as low. MgO's was about 3 eV too low, and that of an oxide of Al and Ti 1.5 eV too high. So a change in the barrier for electrons between insulators was no better than predicting none.", "caveats": ["By our own rule, a cell is partly crystallised if its cations' strongest Bragg peak is over half a perfect crystal's. Glassy ones have 0.15 to 0.4 of it, and some lie between.", "The hybrid's gaps of these glasses can miss those of real films by about 2 eV either way. Silica's is 9.9 eV against a measured 8.9 (Afanas'ev and Stesmans, 2000), and MgO's barriers on GaN are 2.3 eV for holes and 0.1 for electrons, against a measured 1.2 and 2.8 (Supardan and colleagues, 2019)."], "quench_ps": 14.4, "partly_crystallised": false, "density_g_cm3": 5.117, "optical_permittivity_zz": 3.687, "gap_ev": {"r2scan": 2.525, "hse06": 3.565, "dielectric_dependent_pbe0": 4.493, "dielectric_dependent_pbe0_with_vibrations": 4.234}, "cations": {"Ga": {"anions_around": 4.295, "median_bond_angstrom": 1.885}, "Y": {"anions_around": 6.6, "median_bond_angstrom": 2.316}}, "largest_force_left_ev_angstrom": 0.019, "structure_from_learned_potential": {"lattice_angstrom": [[11.423, 0.0, 0.0], [0.0, 11.423, 0.0], [0.0, 0.0, 11.423]], "sites_fractional": [["O", 0.5735, 0.7492, 0.5373], ["O", 0.729, 0.1665, 0.7414], ["Y", 0.6807, 0.5632, 0.5566], ["O", 0.7336, 0.1391, 0.4418], ["Ga", 0.3202, 0.4449, 0.1981], ["Ga", 0.1263, 0.0292, 0.4706], ["Ga", 0.5743, 0.1519, 0.4581], ["Ga", 0.2332, 0.6113, 0.823], ["O", 0.653, 0.8207, 0.1169], ["Y", 0.7803, 0.2764, 0.5869], ["O", 0.0589, 0.0142, 0.3214], ["Ga", 0.7077, 0.0817, 0.0903], ["Ga", 0.8281, 0.8383, 0.1417], ["O", 0.8453, 0.9134, 0.4676], ["Ga", 0.9545, 0.4915, 0.4662], ["Ga", 0.6924, 0.5302, 0.8248], ["Ga", 0.1959, 0.3053, 0.4965], ["O", 0.1515, 0.7255, 0.2902], ["O", 0.6452, 0.877, 0.7604], ["Ga", 0.6685, 0.035, 0.7978], ["O", 0.9231, 0.1188, 0.9029], ["Ga", 0.4531, 0.1151, 0.9898], ["O", 0.4954, 0.7653, 0.9277], ["Ga", 0.7813, 0.5798, 0.2624], ["O", 0.7006, 0.4232, 0.7035], ["O", 0.863, 0.9183, 0.7447], ["Ga", 0.9672, 0.0885, 0.206], ["Y", 0.5871, 0.3815, 0.0898], ["O", 0.2538, 0.7318, 0.9303], ["O", 0.9348, 0.6879, 0.7963], ["O", 0.9194, 0.8595, 0.0095], ["O", 0.8254, 0.6649, 0.1314], ["O", 0.5096, 0.0659, 0.8371], ["Ga", 0.6451, 0.8331, 0.9525], ["O", 0.0403, 0.4786, 0.1967], ["O", 0.4947, 0.0683, 0.5774], ["O", 0.2866, 0.0761, 0.6715], ["O", 0.7405, 0.2421, 0.0589], ["O", 0.0299, 0.5317, 0.6053], ["Ga", 0.5388, 0.7779, 0.6893], ["Ga", 0.0502, 0.1985, 0.9668], ["Ga", 0.8839, 0.6412, 0.9638], ["Y", 0.3182, 0.3367, 0.9022], ["Ga", 0.3482, 0.0495, 0.5032], ["N", 0.9168, 0.6143, 0.3604], ["O", 0.493, 0.2729, 0.9652], ["O", 0.1613, 0.3038, 0.6526], ["O", 0.6147, 0.9465, 0.3496], ["Ga", 0.9399, 0.947, 0.6061], ["N", 0.2539, 0.9159, 0.4766], ["Ga", 0.1004, 0.7932, 0.9826], ["Ga", 0.9464, 0.96, 0.8843], ["Ga", 0.0727, 0.3419, 0.2717], ["O", 0.5448, 0.0684, 0.1239], ["O", 0.1684, 0.2006, 0.8578], ["O", 0.2312, 0.1573, 0.4468], ["O", 0.3378, 0.5613, 0.3077], ["O", 0.3706, 0.5326, 0.844], ["Ga", 0.4677, 0.3679, 0.603], ["Ga", 0.0236, 0.6833, 0.6658], ["O", 0.3335, 0.3848, 0.4979], ["Ga", 0.43, 0.1309, 0.7166], ["O", 0.2495, 0.4502, 0.0531], ["Ga", 0.5678, 0.799, 0.3929], ["O", 0.3099, 0.1827, 0.0561], ["O", 0.1844, 0.6975, 0.695], ["O", 0.4527, 0.1195, 0.357], ["O", 0.9443, 0.246, 0.2435], ["O", 0.6379, 0.6514, 0.7289], ["Ga", 0.0857, 0.4792, 0.0244], ["O", 0.5865, 0.2954, 0.5265], ["N", 0.4442, 0.8088, 0.2753], ["O", 0.8074, 0.4336, 0.4827], ["Ga", 0.9011, 0.7582, 0.4478], ["Ga", 0.4703, 0.9818, 0.2505], ["O", 0.3859, 0.8225, 0.7177], ["O", 0.9456, 0.8111, 0.2575], ["Ga", 0.8677, 0.3394, 0.127], ["O", 0.3142, 0.0359, 0.2213], ["O", 0.0835, 0.1032, 0.0939], ["N", 0.0322, 0.0785, 0.5967], ["O", 0.5861, 0.4971, 0.9363], ["O", 0.7042, 0.9895, 0.953], ["Ga", 0.2664, 0.8013, 0.5959], ["Ga", 0.367, 0.5378, 0.4658], ["O", 0.6436, 0.6598, 0.3158], ["Ga", 0.3559, 0.8473, 0.8809], ["Ga", 0.306, 0.7306, 0.3298], ["Ga", 0.3465, 0.2009, 0.2272], ["Ga", 0.5482, 0.7101, 0.1815], ["O", 0.7502, 0.7226, 0.9047], ["N", 0.983, 0.344, 0.0051], ["O", 0.3158, 0.6868, 0.4892], ["Ga", 0.0965, 0.8725, 0.2536], ["Ga", 0.1414, 0.1449, 0.7055], ["O", 0.7551, 0.4347, 0.1958], ["O", 0.0625, 0.3718, 0.43], ["Ga", 0.7671, 0.0056, 0.36], ["O", 0.4136, 0.2906, 0.7294], ["N", 0.0392, 0.6434, 0.0358], ["O", 0.8198, 0.7002, 0.5869], ["O", 0.4803, 0.583, 0.1127], ["O", 0.4928, 0.5217, 0.5637], ["Ga", 0.0563, 0.4115, 0.7151], ["Ga", 0.0114, 0.6453, 0.2128], ["O", 0.0969, 0.9083, 0.8674], ["O", 0.135, 0.4803, 0.8412], ["O", 0.4437, 0.3375, 0.21], ["Ga", 0.4671, 0.6034, 0.951], ["O", 0.9277, 0.3212, 0.7149], ["O", 0.3476, 0.9786, 0.9691], ["Ga", 0.2323, 0.0276, 0.0775], ["Ga", 0.7912, 0.7631, 0.7441], ["Y", 0.8228, 0.2944, 0.8658], ["O", 0.2291, 0.3143, 0.2642], ["O", 0.8233, 0.494, 0.9127], ["O", 0.0228, 0.8045, 0.5551], ["O", 0.1626, 0.8812, 0.1089], ["N", 0.8168, 0.0126, 0.1984]]}, "structure_after_r2scan": {"lattice_angstrom": [[11.679, -0.037, -0.089], [-0.037, 11.122, -0.072], [-0.089, -0.072, 11.539]], "sites_fractional": [["O", 0.5784, 0.7464, 0.5323], ["O", 0.727, 0.1674, 0.7503], ["Y", 0.6763, 0.5528, 0.5707], ["O", 0.7343, 0.132, 0.4538], ["Ga", 0.3327, 0.4705, 0.181], ["Ga", 0.1311, 0.0289, 0.4731], ["Ga", 0.579, 0.1378, 0.4742], ["Ga", 0.239, 0.6087, 0.8171], ["O", 0.651, 0.8086, 0.1111], ["Y", 0.7804, 0.2721, 0.598], ["O", 0.0634, 0.0184, 0.3238], ["Ga", 0.7099, 0.0826, 0.0883], ["Ga", 0.8264, 0.8389, 0.1419], ["O", 0.8491, 0.9126, 0.4659], ["Ga", 0.9485, 0.4897, 0.4677], ["Ga", 0.698, 0.5428, 0.8348], ["Ga", 0.1915, 0.3089, 0.4994], ["O", 0.1513, 0.7246, 0.301], ["O", 0.6529, 0.8754, 0.7504], ["Ga", 0.6584, 0.0366, 0.7999], ["O", 0.9179, 0.1164, 0.9176], ["Ga", 0.4533, 0.1127, 0.9859], ["O", 0.4993, 0.7645, 0.9252], ["Ga", 0.7752, 0.5828, 0.2625], ["O", 0.7174, 0.4256, 0.7181], ["O", 0.8725, 0.9294, 0.7447], ["Ga", 0.9699, 0.0877, 0.2076], ["Y", 0.5894, 0.3743, 0.0886], ["O", 0.2627, 0.7336, 0.9223], ["O", 0.9436, 0.7016, 0.7997], ["O", 0.8882, 0.8467, 0.9962], ["O", 0.8323, 0.6633, 0.1347], ["O", 0.5017, 0.0564, 0.8325], ["Ga", 0.6485, 0.8258, 0.9508], ["O", 0.0247, 0.4822, 0.197], ["O", 0.4792, 0.0553, 0.5766], ["O", 0.2694, 0.0508, 0.6944], ["O", 0.7421, 0.2442, 0.0562], ["O", 0.0221, 0.5318, 0.6093], ["Ga", 0.543, 0.773, 0.6835], ["Ga", 0.0475, 0.1968, 0.972], ["Ga", 0.893, 0.6569, 0.961], ["Y", 0.3105, 0.3331, 0.8956], ["Ga", 0.3562, 0.0464, 0.4666], ["N", 0.9067, 0.6183, 0.3652], ["O", 0.4876, 0.2733, 0.9608], ["O", 0.1613, 0.305, 0.6536], ["O", 0.6249, 0.9405, 0.3417], ["Ga", 0.9412, 0.9531, 0.6042], ["N", 0.2557, 0.911, 0.4661], ["Ga", 0.1233, 0.7877, 0.9896], ["Ga", 0.9462, 0.9569, 0.8925], ["Ga", 0.0758, 0.3487, 0.2705], ["O", 0.5487, 0.0745, 0.1211], ["O", 0.1554, 0.2069, 0.8588], ["O", 0.2355, 0.158, 0.453], ["O", 0.3428, 0.5733, 0.3051], ["O", 0.3713, 0.5247, 0.8388], ["Ga", 0.4578, 0.3584, 0.6002], ["Ga", 0.0335, 0.685, 0.6748], ["O", 0.3271, 0.3869, 0.4994], ["Ga", 0.4116, 0.1123, 0.7127], ["O", 0.2443, 0.4542, 0.0474], ["Ga", 0.5697, 0.794, 0.3882], ["O", 0.3034, 0.185, 0.0422], ["O", 0.1913, 0.7013, 0.6921], ["O", 0.4658, 0.111, 0.3629], ["O", 0.948, 0.2491, 0.242], ["O", 0.5985, 0.629, 0.7333], ["Ga", 0.084, 0.4826, 0.0251], ["O", 0.5856, 0.2842, 0.5453], ["N", 0.4433, 0.8153, 0.2758], ["O", 0.8067, 0.4285, 0.4906], ["Ga", 0.8901, 0.7507, 0.467], ["Ga", 0.4772, 0.9876, 0.2442], ["O", 0.3946, 0.8246, 0.7152], ["O", 0.9565, 0.8173, 0.2384], ["Ga", 0.8721, 0.3478, 0.129], ["O", 0.3223, 0.0511, 0.217], ["O", 0.0859, 0.1, 0.0981], ["N", 0.0369, 0.0812, 0.5925], ["O", 0.5979, 0.5028, 0.9489], ["O", 0.6936, 0.9889, 0.9522], ["Ga", 0.2776, 0.8067, 0.5972], ["Ga", 0.3733, 0.5371, 0.4566], ["O", 0.6347, 0.656, 0.3036], ["Ga", 0.3676, 0.8498, 0.8753], ["Ga", 0.3034, 0.7484, 0.3422], ["Ga", 0.3334, 0.2184, 0.2041], ["Ga", 0.5354, 0.7106, 0.1764], ["O", 0.7449, 0.712, 0.8861], ["N", 0.9828, 0.3461, 0.0072], ["O", 0.3288, 0.6893, 0.4942], ["Ga", 0.1034, 0.8734, 0.257], ["Ga", 0.1395, 0.1431, 0.709], ["O", 0.7537, 0.4328, 0.1971], ["O", 0.0634, 0.3768, 0.4283], ["Ga", 0.7699, 0.0046, 0.3586], ["O", 0.4012, 0.2786, 0.7232], ["N", 0.0434, 0.6494, 0.0382], ["O", 0.8061, 0.7005, 0.599], ["O", 0.4591, 0.5829, 0.1035], ["O", 0.4983, 0.5081, 0.5468], ["Ga", 0.0537, 0.4085, 0.7161], ["Ga", 0.0018, 0.6514, 0.2127], ["O", 0.0967, 0.9162, 0.8949], ["O", 0.1335, 0.4852, 0.8379], ["O", 0.4395, 0.3448, 0.1994], ["Ga", 0.472, 0.5981, 0.9396], ["O", 0.932, 0.3101, 0.7199], ["O", 0.3531, 0.9738, 0.9762], ["Ga", 0.2337, 0.0266, 0.0755], ["Ga", 0.802, 0.777, 0.7441], ["Y", 0.8257, 0.3022, 0.8696], ["O", 0.2277, 0.3282, 0.2569], ["O", 0.8318, 0.5022, 0.9179], ["O", 0.0149, 0.802, 0.5637], ["O", 0.1797, 0.8759, 0.119], ["N", 0.8178, 0.0142, 0.1983]]}, "run_times": ["r²SCAN and HSE06 on the channel's crystal in our DFT code (4 atoms): 11 s on 16 vCPUs (Intel Xeon).", "melt, quench and vibrations of the glass with PET-MAD, 6 runs (119 atoms): 2,063 to 3,114 s each on 4 vCPUs (AMD EPYC).", "r²SCAN relaxation of the glass in our DFT code, 6 runs (119 atoms): 244 to 648 s each on 16 vCPUs (Intel Xeon).", "levels of the glass in our DFT code, once with HSE06 and twice with dielectric-dependent PBE0, 6 runs (119 atoms): 579 to 1,473 s each on 16 vCPUs (Intel Xeon).", "melt and quench of the insulator on the channel with PET-MAD, 10 runs (303 atoms): 1,064 to 2,178 s each on 16 vCPUs (AMD EPYC).", "r²SCAN relaxation of the stack in our DFT code, 10 runs (393 atoms): 365 to 1,041 s each on 16 vCPUs (Intel Xeon)."]}